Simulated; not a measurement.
{"step": "SiH(CH3)2* → SiHCH3* + CH3*", "face": "Pt(111)", "about": "Part of a network of reactions for the thermal atomic layer deposition of Pt on itself. The slab was cut from the crystal at rev-vdW-DF2's lattice (a = 3.954 Å), and is 6.8 Å thick, with its lowest 50% of atoms held. In rev-vdW-DF2's tests of this slab with Cl, CO and an adatom, a finer k-mesh than the energies' moved an energy of adsorption by up to 0.02 eV (1.5%), a wider cell (where the site was the same) by 0.03 eV (1.7%), and more held layers by 0.04 eV (2.7%), where the percentages are of those energies' mean size.", "method": "Plane-wave PAW DFT in our DFT code. rev-vdW-DF2 made the structures and vibrations, from starts that learned potentials proposed, and r²SCAN+rVV10, optB88-vdW and RPBE are single points on those structures. optB88-vdW is close kin to rev-vdW-DF2, so their agreement shows little, and RPBE has no dispersion, so it binds large fragments too weakly. A star marks what is adsorbed. Each fragment is alone in its cell on a clean face, where a film that grows is crowded and rough. Energies are electronic, with no zero-point energy unless they say so. The slab is Pt76, with its lowest 38 atoms held, in a cell of 1.29 nm² by 25 Å, with a dipole correction. Its k-mesh is 2×2 shifted for structures and 3×3 shifted for energies, which are extrapolated from a Gaussian smearing of 0.2 eV. Each energy had a search for lower electronic states. rev-vdW-DF2's also tested for a magnet, and the other methods have spin only where it found one. Wavenumbers are with the slab held still, so by the reduced mass the stretch of a bond to one of its atoms is too low, by up to about half where that atom is much the lighter. Reactants and products are each at their lowest found, and apart, from runs that aren't among those timed here. Atoms count as bonded within 1.22 times the sum of their covalent radii plus 0.1 Å, and hollows of different stacking aren't told apart.", "search": "The learned potential PET-MAD began 36 scans and 80 guesses with the bonds half made, and refined the lowest. Another learned potential climbed from 32 copies of the lowest tops. DFT tried 5 of the lowest paths, and a lower one may exist. Moves between sites and conformers are taken to be faster than the step. One calculator jumped between all these structures, which is the likely cause of any warning on its trajectory's energy.", "known_errors": ["Against 15 barriers of small molecules on Ru, Rh, Ir and NiAl, derived from measurements (three are those of functionals that match molecular beams, one of them RPBE), the mean absolute error was 0.41 eV (46% of the mean size) in rev-vdW-DF2, 0.50 (55%) in r²SCAN+rVV10, 0.35 (39%) in optB88-vdW and 0.16 (18%) in RPBE. On average rev-vdW-DF2 put the 7 from the gas 0.56 eV (77%) too low, the 5 splittings on the surface 0.29 eV (31%) too low and the 3 recombinations 0.28 eV (22%) too high. In rev-vdW-DF2, 29 differences between them of over 0.2 eV (0.87 on average) were 58% off, and 86% had the right sign. So rev-vdW-DF2 missed our pass mark (0.2 eV and 25%, with differences under 50% off and 85% right in sign). RPBE met it. Trends between faces are barely tested. No measured case had a halogen, a precursor or a large ligand, or was on Mo or a silicide.", "A random 162 steps were searched again on PET-MAD alone, about three times as hard and from another seed. In rev-vdW-DF2 its top was over 0.1 eV lower (about 14% of a typical barrier) in 24, and that much higher in 11. Only 10 of the lower ones were converged saddles that lead to the products, and those were at most 0.5 eV lower.", "As a test of the program alone, VASP made r²SCAN+rVV10 single points on the same structures for 1099 steps of smaller fragments without spin. Its barriers differed from our DFT code's by a mean 0.004 eV (0.6% of their mean size), and by at most 0.03."], "outcome": "The top is a saddle that was converged on DFT's forces, with a negative curvature along its mode. DFT relaxations from its two sides gave the structures before and after it. Those could stop at 0.05 eV/Å, so either may be a shelf and no true minimum. The Si–C distance is already 2.71 Å in the minimum before this saddle, which is past what counts as a bond. ", "top_above_the_reactants_eV": {"rev-vdW-DF2": 0.04, "r²SCAN+rVV10": -0.06, "optB88-vdW": 0.17, "RPBE": 0.28, "range": "0.34 eV, 247% of their mean size (0.23 eV without RPBE)"}, "rates": {"about": "By transition-state theory, at kT/h over the highest in free energy of the top and the two sides, with no tunnelling, diffusion or count of equivalent paths. Where two fragments meet, a constant is per site, and is to be multiplied by both coverages. The adsorbate's atoms vibrate harmonically on a rigid slab, with imaginary modes and those under 50 cm⁻¹ raised to that, which understates the entropy of what is loosely bound.", "°C": [200, 300, 400], "forward": {"rev-vdW-DF2_zero_point_change_to_the_top_eV": -0.01, "rev-vdW-DF2_prefactor_over_the_top_at_300_°C_per_s": "3.4e+11", "log10_rate_constant_per_s": {"rev-vdW-DF2": [11.2, 11.3, 11.3], "r²SCAN+rVV10": [12.4, 12.2, 12.1], "optB88-vdW": [9.8, 10.1, 10.4], "RPBE": [8.7, 9.2, 9.6], "range": [3.7, 3.0, 2.5], "range_without_RPBE": [2.6, 2.1, 1.7]}}}, "in_rev-vdW-DF2": {"apart": {"SiH(CH3)2*": "Si to 1 Pt", "CH3*": "C to 1 Pt"}, "along_the_path": {"before": {"eV_against_the_top_on_the_structures_mesh": 0.0, "parting_Si5–C7_Å": 2.71, "bonded": "Si to 3 Pt; C to 1 Pt"}, "top": {"eV_against_the_top_on_the_structures_mesh": 0.0, "parting_Si5–C7_Å": 2.72, "bonded": "Si to 3 Pt; C to 1 Pt"}, "after": {"eV_against_the_top_on_the_structures_mesh": -0.97, "parting_Si5–C7_Å": 2.89, "bonded": "Si to 3 Pt; H to 2 Pt; C to 1 Pt"}}, "at_the_top": {"bonds_to_the_slab_Å": {"Si5–Pt(s)": [2.29, 2.39, 2.78], "C7–Pt(s)": [2.12]}, "own_bonds_Å": {"C1–Si5": 1.88, "Si5–H6": 1.52}, "bader_charge_e": 1.05, "bader_charges_e": {"C1": -0.71, "Si5": 2.31, "C7": -0.12}, "work_function_eV": {"clean": 5.95, "with_it": 5.22}, "d_band_centre_of_the_bonded_atoms_when_clean_eV": -2.18, "largest_move_of_a_slab_atom_Å": 0.41, "wavenumbers_cm-1": "37i 101 119 148 157 192 217 239 311 458 570 581 675 736 777 797 850 1196 1217 1373 1389 1392 1405 1992 2888 2937 2963 3016 3033 3046", "structure_Å": "C1 0.00 0.00 3.36; H2 -0.24 1.04 3.64; H3 -0.17 -0.65 4.23; H4 1.06 -0.04 3.06; Si5 -1.12 -0.46 1.92; H6 -2.50 -0.71 2.50; C7 -0.33 -3.03 2.33; H8 -1.20 -2.77 2.96; H9 0.61 -2.70 2.78; H10 -0.33 -4.13 2.24; Pt(s) -3.10 -0.98 0.04; Pt(s) -0.49 -2.19 0.39; Pt(s) -0.83 0.79 0.03"}}, "notes": ["SiHCH3* has no energy, as it relaxed to SiCH3* + H*.", "Past the top further bonds part, to give SiCH3* + CH3* + H*, so the path doesn't end at the equation's products, and any backward rate follows only from detailed balance.", "In r²SCAN+rVV10 the top lies below the reactants or the products, so the barrier is only the rise to the higher of those."], "run_times": ["a search for a fragment's poses with the learned potential PET-MAD (86 atoms): 521 s on 16 vCPUs (Intel Xeon).", "a search for a step's saddles with the learned potential PET-MAD (86 atoms): 6,889 s on 16 vCPUs (Intel Xeon).", "rev-vdW-DF2 search for a saddle and its ends in our DFT code, with the learned potential PET-MAD choosing the steps, 3 runs (86 atoms): 627 to 6,765 s each on 16 vCPUs (AMD EPYC).", "rev-vdW-DF2 relaxation of a slab in our DFT code (76 atoms): 85 s on 16 vCPUs (Intel Xeon).", "rev-vdW-DF2 single point on a slab in our DFT code, with a search for lower electronic states, 3 runs (76 to 86 atoms): 26 to 655 s each on 16 vCPUs (AMD EPYC).", "r²SCAN+rVV10 single point on a slab in our DFT code, with a search for lower electronic states, 2 runs (76 to 86 atoms): 201 to 211 s each on 16 vCPUs (AMD EPYC).", "optB88-vdW single point on a slab in our DFT code, with a search for lower electronic states, 2 runs (76 to 86 atoms): 106 to 213 s each on 16 vCPUs (AMD EPYC, Intel Xeon).", "RPBE single point on a slab in our DFT code, with a search for lower electronic states, 2 runs (76 to 86 atoms): 88 to 128 s each on 16 vCPUs (Intel Xeon).", "searches for saddles and their ends with a learned potential, and not DFT (86 atoms): 21 s on one shared H100.", "rev-vdW-DF2 force constants of an adsorbate by finite differences in our DFT code, 2 runs (86 atoms): 881 to 1,340 s each on 16 vCPUs (AMD EPYC, Intel Xeon)."]}